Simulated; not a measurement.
{"formula": "YPtSb", "space_group": "F-43m", "property": "relaxed structure and ground state", "method": {"name": "r²SCAN", "program": "ABINIT 10.8.3", "in_general": "The crystal is relaxed with density functional theory in ABINIT, a plane-wave PAW code, using r²SCAN, a meta-GGA functional, with spin. DFT starts from a learned potential's guess (PET-MAD or PET-OMat) where that lies near the starting structure, and from the starting structure too where the guess goes far. A few collinear magnetic orders are tried wherever a moment survives, and the relaxation keeps the starting symmetry unless such an order lowers it. All this is at 0 K, for perfectly ordered crystals, without zero-point energy, spin–orbit coupling, a Hubbard U or long-range dispersion forces. ABINIT's PAW files are the JTH set, which was made with PBE."}, "values": {"volume_Å3_per_atom": 23.79, "density_g_per_cm3": 9.44, "formation_energy_eV_per_atom": -1.369, "band_gap_eV": 0.45, "least_direct_gap_eV": 0.45, "magnetic_order": "none"}, "structure": {"cell": {"a": 6.584}, "sites": [["Y", "4a", 0, 0, 0], ["Pt", "4c", 0.25, 0.25, 0.25], ["Sb", "4b", 0.5, 0.5, 0.5]], "relaxed_in": "r²SCAN", "starting_structure": "a measured one from the Crystallography Open Database", "before_relaxation": {"space_group": "F-43m", "cell": {"a": 6.516}, "sites": [["Y", "4a", 0, 0, 0], ["Pt", "4c", 0.25, 0.25, 0.25], ["Sb", "4b", 0.5, 0.5, 0.5]]}}, "measured": ["Measured at an unlisted temperature: a = 6.516 Å (Proc. Rare Earth Res. Conf., 11th 2, 642, 1974; COD 1537831). The relaxed volume is 3.2% larger."], "notes_on_the_results": {"notes": ["Relaxed YPtSb: space group F-43m, 3 atoms in the primitive cell, 23.79 Å³ per atom, 9.44 g/cm³", "Neighbours: Y has 4 Pt at 2.85 Å and 6 Sb at 3.29 Å. Pt has 4 Y at 2.85 Å and 4 Sb at 2.85 Å. Sb has 4 Pt at 2.85 Å and 6 Y at 3.29 Å.", "Formation energy: −1.369 eV per atom, from hcp Y (space group P6_3/mmc, ferromagnetic in r²SCAN, unlike the real metal; the moments lower it by about 40 meV per atom), fcc Pt (space group Fm-3m) and rhombohedral Sb (space group R-3m).", "Magnetism: no moments survive from a start with parallel spins.", "Band gap (r²SCAN): 0.45 eV, direct, at Γ."]}, "run_times": {"this_calculation": ["ABINIT, r²SCAN single point, 3 runs (3 atoms): from 50 s (4×4×4 k-mesh, spin-polarised, light settings) to 51 s (7×7×7 k-mesh) on 16 vCPUs (Intel Xeon), summing to 2.5 min.", "The learned potential PET-OMat, finite-difference Hessian to precondition DFT's relaxation (3 atoms): 11 s on 4 vCPUs (AMD EPYC).", "ABINIT, r²SCAN relaxation (3 atoms, 5×5×5 k-mesh, 2 steps): 63 s on 16 vCPUs (Intel Xeon).", "ABINIT, r²SCAN single point with band energies (3 atoms, 7×7×7 k-mesh, bands at 74 k-points): 88 s on 16 vCPUs (Intel Xeon).", "Together these used 81 vCPU-minutes."]}}